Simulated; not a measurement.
{"formula": "Fe5Ge2", "space_group": "P6_3cm", "property": "relaxed structure and formation energy", "method": {"name": "r²SCAN", "program": "dft", "known_error": "On magnetic metals in our tests, it missed measured formation enthalpies by 0.08 eV per atom and volumes by 2% on average. Its competing phases and elements may have used any of our builds. Put on one zero, their energies agreed within 0.13 meV per atom in nine of ten, but about one magnetic run in fifty ended in another state."}, "notes": ["A learned potential took the relaxation's first steps, and DFT finished it. No distortion of lower symmetry was looked for, except any that an order of spins or orbitals brings, so the crystal may be unstable against one.", "The hull is built from a list of measured and predicted phases of these elements, in the same method. Most of those were relaxed by a learned potential and then loosely by DFT, which in a few left the potential's cell as it was.", "In our tests the cohesive energies of 22 transition metals missed by 0.4 eV per atom on average, and a compound carries its elements' errors in proportion.", "The states at the Fermi level are averaged over about 0.1 eV.", "A label such as Fe1 counts that element's sites, in the structure's order.", "The formation energy is relative to ferromagnetic bcc Fe and diamond Ge.", "Our list of phases has no other structure of this formula, so none was compared.", "r²SCAN puts the magnetic metals Cr, Fe and Co too low in energy beside many of their compounds, so one that has been made can seem unstable, most of all where that element is among its competing phases. In our tests, the formation energies of CoSb, Co₂P, Zr₂Co, HfCo₂, FeGe, FeSi and Cr₃Si lay about 0.1 to 0.2 eV per atom above measured ones, but those of Pt's alloys with Cr or Fe (CrPt₃, FePt, FePt₃ and Fe₃Pt) lay about as far below.", "r²SCAN can give a metal moments that are too large, or that the real one lacks, and can choose the wrong order."], "caution": "Some of these results are doubtful; see the notes after them.", "values": {"formation_energy_eV_per_atom": 0.004, "energy_above_hull_meV_per_atom": 76, "cohesive_energy_eV_per_atom": 4.44, "band_gap_eV": 0.0, "states_at_fermi_level_per_eV_per_atom": 0.51, "unenhanced_sommerfeld_coefficient_mJ_per_K2_per_mol_of_atoms": 1.21, "density_g_per_cm3": 7.94, "volume_Å3_per_atom": 12.68, "magnetic_order": "ferromagnetic", "kind_of_order_is_decided_in_this_method": true, "net_moment_μB_per_formula_unit": 12.78, "dimensions_of_bonding": 3, "is_polar": true, "nearest_neighbours_Å": {"Fe–Ge": 2.43, "Fe–Fe": 2.47}, "neighbours": {"Fe1": "9 Fe (3 at 2.48, 3 at 2.59 and 3 at 3.00 Å) and 4 Ge (3 at 2.58 and 1 at 2.67 Å)", "Fe2": "6 Fe (3 at 2.47 and 3 at 2.58 Å) and 4 Ge (1 at 2.49 and 3 at 2.60 Å)", "Fe3": "4 Ge (3 at 2.43 and 1 at 2.54 Å) and 8 Fe at 2.59 to 2.69 Å [anticuboctahedron]", "Fe4": "8 Fe at 2.47 to 3.00 Å and 4 Ge (2 at 2.50, 1 at 2.53 and 1 at 2.80 Å) [distorted anticuboctahedron]", "Fe5": "6 Fe at 2.48 to 2.66 Å and 5 Ge (1 at 2.49, 2 at 2.62 and 2 at 2.75 Å)", "Fe6": "4 Ge (3 at 2.52 and 1 at 2.54 Å) and 9 Fe at 2.53 to 2.76 Å", "Ge1 and Ge2": "10 Fe at 2.43 to 2.67 Å", "Ge3": "11 Fe at 2.49 to 2.80 Å"}, "shortest_distances_of_other_pairs_Å": {"Ge–Ge": 3.51}, "lowest_mixture_of_other_formulas": [{"formula": "Fe3Ge", "space_group": "Pm-3m", "share_of_atoms": 0.952, "formation_energy_eV_per_atom": -0.075, "structure_is_from": "the Materials Project"}, {"formula": "Ge", "share_of_atoms": 0.048}], "energy_above_that_mixture_meV_per_atom": 76}, "structure": {"cell": {"a": 6.948, "c": 12.737}, "sites": [["Fe", "2a", 0, 0, 0], ["Fe", "4b", "1/3", "2/3", 0.178], ["Fe", "6c", 0.3046, 0, 0.3834], ["Fe", "6c", 0.2937, 0, 0.1726], ["Fe", "6c", 0.3545, 0, 0.9791], ["Fe", "6c", 0.3619, 0, 0.7806], ["Ge", "2a", 0, 0, 0.2903], ["Ge", "4b", "1/3", "2/3", 0.3733], ["Ge", "6c", 0.3399, 0, 0.5817]], "relaxed_in": "r²SCAN", "before_relaxation": {"source": "a guess, made by putting other elements into another crystal's structure, and relaxing or resizing it with learned potentials", "space_group": "P6_3cm", "cell": {"a": 6.968, "c": 12.486}, "sites": [["Fe", "2a", 0, 0, 0], ["Fe", "4b", "1/3", "2/3", 0.1448], ["Fe", "6c", 0.3054, 0, 0.382], ["Fe", "6c", 0.3114, 0, 0.1808], ["Fe", "6c", 0.3544, 0, 0.9767], ["Fe", "6c", 0.359, 0, 0.775], ["Ge", "2a", 0, 0, 0.288], ["Ge", "4b", "1/3", "2/3", 0.3601], ["Ge", "6c", 0.3308, 0, 0.5772]]}}, "notes_on_the_results": {"notes": ["The crystal's relaxation moved far from the starting structure.", "The relaxed crystal is itself among the listed phases, one built by analogy with a form of Ni₅Ge₂."]}, "run_times": {"relaxation_and_ground_state": ["The learned potential PET-OMat, first guess at the structure, which DFT may not use (42 atoms): 13 s on 4 vCPUs (Intel Xeon).", "r²SCAN single point, 37 runs: from 11 s (42 atoms, 75 k-points, light settings) to 2.4 min (84 atoms, 50 k-points, spin-polarised, light settings) on 16 vCPUs, summing to 29 min.", "r²SCAN relaxation, 4 runs (42 atoms, spin-polarised): from 2.4 min (81 k-points, 10 steps) to 4.9 min (81 k-points, 9 steps) on 16 vCPUs (Intel Xeon), summing to 16 min.", "r²SCAN single point with band energies (42 atoms, 196 k-points, bands at 64 k-points, spin-polarised): 4.7 min on 16 vCPUs (Intel Xeon).", "Together these used 13 vCPU-hours."]}}